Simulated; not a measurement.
{"formula": "CsPaUO6", "space_group": "Imma", "property": "relaxed structure and formation energy", "method": {"name": "r²SCAN", "program": "dft", "known_error": "On compounds of Pa to Cm in our tests, with or without rVV10, it missed over 50 measured formation enthalpies by 0.07 to 0.08 eV per atom and 147 volumes by 2.2% on average. Its competing phases and elements may have used any of our builds. Put on one zero, their energies agreed within 0.13 meV per atom in nine of ten, but about one magnetic run in fifty ended in another state."}, "notes": ["A learned potential took the relaxation's first steps, and DFT finished it. No distortion of lower symmetry was looked for, except any that an order of spins or orbitals brings, so the crystal may be unstable against one.", "The values with spin–orbit coupling rest on a further run, with no atom moved. All the others leave it out. With Pa to Cm we haven't tested the coupling's effect on the formation energy against measurement, and it can differ much between functionals and between programs.", "The hull is built from a list of measured and predicted phases of these elements, in the same method. Most of those were relaxed by a learned potential and then loosely by DFT, which in a few left the potential's cell as it was.", "In our tests the cohesive energies of Th to Cm missed by up to 1 eV per atom.", "A label such as O1 counts that element's sites, in the structure's order.", "The formation energy is relative to bcc Cs, tetragonal Pa, α-U and O₂ molecules.", "Our list of phases has no other structure of this formula, so none was compared.", "Few compounds of Pa have been made, so a missing competing phase is likelier than usual.", "Protactinium and uranium have no stable isotopes, so this crystal is radioactive.", "Where empty 5f levels set the gap, that in r²SCAN can be far narrower than a hybrid functional's, and we haven't tested it against measurement.", "With spin–orbit coupling a gap in r²SCAN is usually too narrow, so it needn't be nearer the real one than the gap without."], "structure": {"cell": {"a": 7.961, "b": 8.008, "c": 11.267}, "sites": [["Cs", "4e", 0, 0.25, 0.6259], ["Pa", "4c", 0.25, 0.25, 0.25], ["U", "4a", 0, 0, 0], ["O", "4e", 0, 0.25, 0.319], ["O", "4e", 0, 0.25, 0.9403], ["O", "16j", 0.184, 0.0539, 0.1228]], "relaxed_in": "r²SCAN", "before_relaxation": {"source": "a calculated one from the Alexandria database", "space_group": "Imma", "cell": {"a": 8.015, "b": 8.051, "c": 11.344}, "sites": [["Cs", "4e", 0, 0.25, 0.6255], ["Pa", "4c", 0.25, 0.25, 0.25], ["U", "4a", 0, 0, 0], ["O", "4e", 0, 0.25, 0.3185], ["O", "4e", 0, 0.25, 0.9406], ["O", "16j", 0.1839, 0.0544, 0.1229]]}}, "values": {"formation_energy_eV_per_atom": -3.346, "energy_above_hull_meV_per_atom": 7, "cohesive_energy_eV_per_atom": 6.63, "band_gap_eV": 2.27, "gap_is_direct": false, "least_direct_gap_eV": 2.3, "density_g_per_cm3": 6.45, "volume_Å3_per_atom": 19.95, "magnetic_order": "none", "formation_energy_with_spin_orbit_eV_per_atom": -3.387, "band_gap_with_spin_orbit_eV": 1.95, "least_direct_gap_with_spin_orbit_eV": 1.95, "dimensions_of_bonding": 3, "is_polar": false, "nearest_neighbours_Å": {"U–O": 2.06, "Pa–O": 2.14, "Cs–O": 3.46}, "neighbours": {"Cs": "18 O (6 at 3.46 to 3.54 and 12 at 4.01 to 4.08 Å)", "Pa": "6 O (2 at 2.14 and 4 at 2.19 Å) [PaO₆ octahedron]", "U": "6 O (4 at 2.06 and 2 at 2.11 Å) [UO₆ octahedron]", "O1": "2 Pa at 2.14 Å (137° apart) and 3 Cs (1 at 3.46 and 2 at 4.05 Å)", "O2": "2 U at 2.11 Å (143° apart) and 1 Cs at 3.54 Å", "O3": "1 U at 2.06 Å, 1 Pa at 2.19 Å and 3 Cs (1 at 3.50, 1 at 4.01 and 1 at 4.08 Å)"}, "shortest_distances_of_other_pairs_Å": {"Pa–Pa": 3.98, "Pa–U": 3.99}, "lowest_mixture_of_other_formulas": [{"formula": "Cs2U2O7", "space_group": "Imma", "share_of_atoms": 0.611, "formation_energy_eV_per_atom": -3.038, "structure_is_by_analogy": true}, {"formula": "Pa2O5", "space_group": "R-3m", "share_of_atoms": 0.389, "formation_energy_eV_per_atom": -3.848, "structure_is_from": "our own calculations"}], "energy_above_that_mixture_meV_per_atom": 7}, "notes_on_the_results": {"notes": ["Through its 6 O, Pa shares corners with 2 Pa (Pa–O–Pa 137°) and 4 U. Through its 6 O, U shares corners with 4 Pa and 2 U (U–O–U 143°). That count leaves out Cs.", "The relaxed crystal is itself among the listed phases, one from Alexandria.", "No moments survive from a start with parallel spins.", "The band gap is indirect, from the zone-boundary point k = (0, 0.5, 0.5) to Γ. The least direct gap lies at the zone-boundary point k = (0, 0, 1). Here k is in the reciprocal axes of the conventional cell."]}, "run_times": {"relaxation_and_ground_state": ["The learned potential PET-OMat, first guess at the structure, which DFT may not use (18 atoms): 7 s on 4 vCPUs (AMD EPYC).", "r²SCAN single point, 3 runs (18 atoms): from 13 s (16 k-points) to 29 s (5×5×5 k-mesh) on 4 vCPUs (Intel Xeon), summing to 68 s.", "r²SCAN relaxation (18 atoms, 3×3×3 k-mesh, 5 steps): 77 s on 4 vCPUs (Intel Xeon).", "r²SCAN single point with band energies (18 atoms, 3×3×3 k-mesh, bands at 46 k-points): 22 s on 16 vCPUs (Intel Xeon).", "r²SCAN single point with band energies (18 atoms, 3×3×3 k-mesh, bands at 23 k-points): 23 s on 4 vCPUs (Intel Xeon).", "r²SCAN+SOC single point with band energies, 2 runs (18 atoms, 16 k-points): 12 s (with a search for the band edges over many further k-points) and 15 s (bands at 9 k-points) on 16 vCPUs (AMD EPYC).", "Together these used 25 vCPU-minutes."]}}